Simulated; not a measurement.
{"material": "amorphous SiO₂/largely crystalline HfO₂ with an oxide layer of 75% Th and 25% Ge", "family": "dipole layers between amorphous silica and largely crystalline hafnia", "design": {"dopant": "Ge", "codopant": "Th", "share": 75}, "added_cations_1e14_per_cm2": {"Ge": 1.81, "Th": 5.44}, "method": "Learned potentials made this structure. NEP89 quenched the two films, and PET-MAD relaxed them, and then, with every mass set to 25 u, melted the middle of the stack at 5000 K, held it at 3200 K for 4.5 ps, cooled it to 1400 K in 9 ps and then to 100 K, and relaxed it. r²SCAN at 500 eV (PAW, Γ point, dipole correction) then relaxed it for up to 12 steps, towards 0.12 eV/Å. Atoms tagged 0 stayed where the potentials put them, and those tagged 2 moved as one body. The undoped stacks' and crystalline oxides' values were calculated beforehand in the DFT code, with the same PAW files. A threshold shift is the vacuum step of a blank, which is the same stack with a layer of HfO₂, less this stack's.", "check_against_measurements": "This method missed its check: for six elements, differences between mean shifts were 0.32 V off, where 0.25 was allowed and predicting no change gives 0.44. That supports a large change's direction, and not its size. The other quantities are unchecked. No measured shift was compared for Ge. No measured shift was compared for Th.", "limits": "There is no silicon channel, gate metal or fixed charge, and the layer was put at the interface by hand. The potentials have no explicit long-range electrostatics. PET-MAD's energies favour large dipoles more than r²SCAN's do, so it probably exaggerates differences between layers. The slab's free faces can set its gap. The melt's height is fixed by an assumed volume for each oxide, which the added thickness mostly repeats.", "note": "This is one small glass. Its step scatters from glass to glass by 0.6 to 1.2 V, depending on the layer, so only the mean of many is a prediction. A state's shares are as the DFT code divides it among the atoms, and another division would give other shares.", "zero_of_the_shifts": "The blank only adds HfO₂ to HfO₂, which should shift nothing, yet its vacuum step lies 0.26 ± 0.05 V from that of the stack with no layer, for an unknown cause. So the zero of these shifts is unsure by about that much, and those from the blank were mostly more negative than the measured ones.", "threshold_shift_of_all_cells_V": {"mean": -0.305, "standard_error": 0.062, "cells": 126, "mean_from_the_stack_with_no_layer": -0.036}, "r2SCAN": {"vacuum_step_hafnia_less_silica_eV": -0.999, "slab_gap_eV": 4.213, "highest_filled_state_shares": {"O": 0.96, "Si": 0.0, "Hf": 0.04, "Th": 0.0, "Ge": 0.0}, "lowest_empty_state_shares": {"O": 0.41, "Si": 0.0, "Hf": 0.56, "Th": 0.02, "Ge": 0.0}, "threshold_shift_V": -0.423, "largest_force_left_eV_per_angstrom": 0.718, "dopants": {"Ge": {"effective_coordination_number": 3.98, "oxygen_bond_angstrom": 1.762, "share_of_its_oxygens_on_Si": 0.25, "share_of_its_oxygens_on_Hf": 0.38}, "Th": {"effective_coordination_number": 6.2, "oxygen_bond_angstrom": 2.365, "share_of_its_oxygens_on_Si": 0.41, "share_of_its_oxygens_on_Hf": 0.59}}, "Si_O_Si_bridges": 41, "oxygens_on_one_Si": 14, "O_O_bonds": 0}, "structure_from_the_learned_potentials": {"cell_angstrom": [10.5, 10.5, 30.0], "elements": "O O Si O O O O O O Si Si O Si Si Si O O O Si O O O Si O O O Si Si O O Si O O O Si O Si O O Si O O O O O Si O Si O Si Si O O Si Si Si O O O O O Si O O O O Si Si O O O O Hf Hf O Hf O O Hf O Hf O O Hf Hf O Hf O Hf O O O O O O Hf O O O O O Hf O Hf O O Hf Hf O O Hf O O O O O O O O O Hf O O O O Hf O O Hf Hf Hf O O Hf O Hf Hf O O O O O Hf O Th Th O O O O O O O Ge O O O Th O Th Th Th O O O Ge O O", "tags": "100001000111110101000100000111101001000111011101100111001001000100101010111212121111222121222211111122111121212122212122121122121111222222221122111111111111111111111111", "positions_angstrom": [[5.309, 4.395, 10.413], [2.27, 1.735, 8.61], [4.449, 5.534, 6.413], [8.019, 7.15, 5.42], [8.524, 3.012, 6.645], [10.047, 5.424, 10.552], [5.318, 6.712, 5.672], [0.569, 9.319, 8.86], [6.514, 10.289, 7.91], [2.593, 0.641, 9.86], [0.724, 9.163, 11.576], [6.261, 9.949, 12.321], [6.105, 6.581, 13.7], [3.747, 1.906, 12.311], [6.81, 8.898, 8.728], [7.159, 5.837, 14.658], [5.598, 1.404, 6.047], [8.34, 9.044, 9.342], [6.651, 0.181, 6.312], [6.735, 7.722, 7.618], [9.37, 0.597, 8.064], [4.207, 8.056, 12.08], [8.494, 4.187, 7.757], [1.124, 5.967, 8.536], [9.398, 8.479, 7.111], [2.342, 7.92, 7.389], [1.857, 1.486, 7.022], [9.88, 3.789, 10.343], [3.661, 1.408, 10.778], [1.41, 8.645, 13.022], [1.626, 4.171, 12.049], [7.057, 4.287, 8.458], [7.164, 4.134, 12.462], [2.818, 5.676, 6.319], [5.484, 4.293, 8.802], [5.113, 5.491, 12.842], [4.62, 2.615, 6.545], [8.17, 0.663, 5.876], [8.886, 5.684, 7.341], [5.682, 8.582, 11.68], [1.537, 10.455, 10.944], [8.755, 2.902, 11.051], [1.88, 10.378, 6.791], [5.917, 8.567, 10.047], [9.458, 3.805, 13.442], [0.939, 6.21, 10.166], [4.791, 5.529, 8.008], [5.65, 4.174, 11.984], [8.808, 6.663, 19.715], [1.972, 9.331, 8.024], [1.638, 6.504, 7.069], [0.765, 3.258, 11.014], [3.6, 0.644, 13.288], [8.341, 3.011, 12.619], [9.27, 1.555, 6.741], [6.573, 7.714, 5.998], [0.888, 7.727, 10.734], [0.367, 1.914, 6.464], [4.869, 4.063, 5.813], [2.863, 9.073, 15.298], [4.868, 2.918, 8.147], [9.285, 6.987, 6.459], [3.149, 9.836, 9.016], [8.045, 1.57, 13.248], [9.59, 3.572, 8.785], [6.321, 9.27, 5.526], [9.943, 6.624, 18.499], [9.541, 9.507, 8.367], [2.659, 3.077, 12.647], [3.066, 2.214, 6.225], [2.141, 5.444, 11.063], [0.346, 6.641, 6.067], [5.096, 10.064, 20.179], [7.85, 4.803, 20.1], [1.422, 9.927, 18.992], [3.187, 0.815, 23.043], [6.455, 8.514, 20.378], [8.437, 9.907, 22.564], [1.328, 1.206, 19.942], [6.685, 7.502, 24.577], [9.492, 3.285, 17.511], [8.558, 10.063, 19.426], [9.259, 3.45, 19.567], [6.185, 0.852, 17.136], [10.186, 6.063, 23.054], [3.183, 4.688, 24.528], [8.44, 3.398, 24.15], [5.018, 7.338, 14.68], [4.938, 8.65, 24.148], [3.087, 7.71, 18.143], [1.438, 7.179, 22.762], [4.935, 1.933, 22.757], [4.937, 7.181, 22.759], [3.184, 9.939, 24.511], [9.6, 5.392, 17.528], [8.296, 1.589, 20.083], [6.587, 5.985, 21.039], [3.669, 8.729, 20.474], [6.745, 4.902, 18.524], [3.63, 4.911, 15.077], [10.185, 7.501, 24.577], [3.187, 6.062, 23.054], [3.412, 1.06, 20.822], [1.854, 8.15, 19.843], [0.236, 1.657, 18.147], [4.311, 4.294, 19.761], [6.686, 6.065, 23.051], [4.952, 2.652, 20.565], [10.19, 2.248, 24.57], [8.161, 3.824, 16.129], [8.437, 8.652, 24.149], [9.936, 8.019, 17.72], [8.442, 4.657, 22.571], [1.441, 1.932, 22.752], [1.432, 9.904, 22.564], [6.651, 0.688, 21.006], [6.689, 9.944, 24.52], [2.984, 6.292, 20.727], [4.942, 9.905, 22.565], [10.191, 4.691, 24.528], [2.329, 4.772, 19.453], [3.187, 2.245, 24.577], [5.25, 9.557, 18.147], [10.109, 1.071, 20.925], [4.932, 4.655, 22.571], [4.936, 3.398, 24.152], [8.032, 1.711, 18.038], [6.687, 4.691, 24.522], [4.341, 8.382, 16.74], [8.562, 8.596, 20.749], [2.39, 3.568, 15.832], [1.168, 6.971, 15.143], [8.435, 7.182, 22.76], [10.189, 0.813, 23.044], [6.687, 2.251, 24.573], [1.437, 8.648, 24.148], [6.687, 0.816, 23.045], [3.189, 7.499, 24.58], [10.186, 9.942, 24.519], [8.438, 1.932, 22.757], [5.411, 6.794, 17.316], [5.552, 2.541, 16.392], [1.439, 3.397, 24.15], [1.437, 4.653, 22.569], [9.608, 5.386, 14.88], [9.712, 10.212, 17.354], [5.01, 10.321, 15.74], [2.713, 4.221, 17.606], [10.449, 9.959, 15.194], [9.743, 9.607, 12.029], [2.698, 1.598, 15.721], [6.745, 7.539, 12.551], [5.299, 1.44, 19.009], [3.46, 0.224, 14.978], [7.742, 10.388, 16.107], [0.396, 3.707, 16.008], [5.114, 2.737, 12.481], [5.039, 6.788, 19.658], [10.485, 8.328, 20.764], [3.003, 6.796, 13.583], [8.096, 9.921, 13.566], [5.968, 4.669, 16.41], [0.896, 6.306, 19.177], [1.242, 5.038, 13.367], [1.665, 3.127, 20.087], [0.401, 8.421, 14.528], [9.286, 7.742, 14.218], [6.902, 3.103, 20.693]]}, "structure_after_r2SCAN": {"cell_angstrom": [10.5, 10.5, 30.0], "elements": "O O Si O O O O O O Si Si O Si Si Si O O O Si O O O Si O O O Si Si O O Si O O O Si O Si O O Si O O O O O Si O Si O Si Si O O Si Si Si O O O O O Si O O O O Si Si O O O O Hf Hf O Hf O O Hf O Hf O O Hf Hf O Hf O Hf O O O O O O Hf O O O O O Hf O Hf O O Hf Hf O O Hf O O O O O O O O O Hf O O O O Hf O O Hf Hf Hf O O Hf O Hf Hf O O O O O Hf O Th Th O O O O O O O Ge O O O Th O Th Th Th O O O Ge O O", "tags": "100001000111110101000100000111101001000111011101100111001001000100101010111212121111222121222211111122111121212122212122121122121111222222221122111111111111111111111111", "positions_angstrom": [[5.331, 4.427, 10.405], [2.27, 1.735, 8.61], [4.449, 5.534, 6.413], [8.019, 7.15, 5.42], [8.524, 3.012, 6.645], [9.987, 5.49, 10.51], [5.318, 6.712, 5.672], [0.569, 9.319, 8.86], [6.514, 10.289, 7.91], [2.654, 0.673, 9.827], [0.755, 9.242, 11.463], [6.259, 10.191, 12.137], [6.085, 6.841, 13.575], [3.771, 1.934, 12.217], [6.81, 8.898, 8.728], [7.148, 6.177, 14.547], [5.598, 1.404, 6.047], [8.338, 9.027, 9.331], [6.651, 0.181, 6.312], [6.735, 7.722, 7.618], [9.37, 0.597, 8.064], [4.192, 8.247, 11.974], [8.494, 4.187, 7.757], [1.124, 5.967, 8.536], [9.398, 8.479, 7.111], [2.342, 7.92, 7.389], [1.857, 1.486, 7.022], [9.787, 3.848, 10.34], [3.764, 1.464, 10.677], [1.463, 8.792, 12.898], [1.543, 4.111, 12.042], [7.057, 4.287, 8.458], [7.123, 4.208, 12.601], [2.818, 5.676, 6.319], [5.484, 4.293, 8.802], [5.181, 5.724, 12.67], [4.62, 2.615, 6.545], [8.17, 0.663, 5.876], [8.886, 5.684, 7.341], [5.652, 8.807, 11.592], [1.581, 10.546, 10.895], [8.559, 3.016, 10.95], [1.88, 10.378, 6.791], [5.863, 8.612, 9.984], [9.587, 4.024, 13.052], [0.911, 6.224, 10.15], [4.791, 5.529, 8.008], [5.657, 4.296, 11.987], [8.867, 6.944, 19.262], [1.972, 9.331, 8.024], [1.638, 6.504, 7.069], [0.661, 3.269, 10.976], [3.656, 0.637, 13.138], [8.354, 3.134, 12.565], [9.27, 1.555, 6.741], [6.573, 7.714, 5.998], [0.951, 7.739, 10.706], [0.367, 1.914, 6.464], [4.869, 4.063, 5.813], [2.749, 9.316, 15.261], [4.868, 2.918, 8.147], [9.285, 6.987, 6.459], [3.149, 9.836, 9.016], [8.185, 1.717, 13.258], [9.59, 3.572, 8.785], [6.321, 9.27, 5.526], [10.067, 6.905, 18.122], [9.541, 9.507, 8.367], [2.545, 2.958, 12.574], [3.066, 2.214, 6.225], [2.048, 5.423, 11.105], [0.346, 6.641, 6.067], [5.145, 10.422, 19.873], [7.986, 5.011, 19.792], [1.551, 10.259, 18.725], [3.299, 1.15, 22.594], [6.565, 8.861, 20.127], [8.548, 10.241, 22.115], [1.464, 1.569, 19.514], [6.797, 7.836, 24.128], [9.391, 3.634, 17.204], [8.709, 10.357, 19.055], [9.462, 3.718, 19.342], [6.267, 1.027, 16.815], [10.298, 6.397, 22.605], [3.294, 5.023, 24.078], [8.552, 3.733, 23.701], [4.943, 7.584, 14.496], [5.05, 8.984, 23.699], [3.126, 7.879, 17.87], [1.55, 7.513, 22.312], [5.047, 2.268, 22.308], [5.049, 7.516, 22.31], [3.296, 10.274, 24.062], [9.776, 5.715, 17.075], [8.404, 1.87, 19.739], [6.724, 6.288, 20.599], [3.735, 9.022, 20.158], [7.351, 4.872, 17.964], [3.732, 5.084, 14.789], [10.297, 7.836, 24.128], [3.299, 6.396, 22.605], [3.565, 1.24, 20.456], [1.925, 8.423, 19.565], [0.32, 2.027, 17.873], [4.619, 4.781, 18.897], [6.798, 6.4, 22.602], [4.816, 3.07, 19.992], [10.302, 2.583, 24.121], [8.178, 4.077, 15.663], [8.549, 8.987, 23.7], [10.167, 8.337, 17.395], [8.554, 4.992, 22.122], [1.553, 2.267, 22.303], [1.544, 10.239, 22.114], [6.792, 0.968, 20.569], [6.801, 10.279, 24.071], [3.127, 6.536, 20.35], [5.054, 10.24, 22.116], [10.303, 5.025, 24.079], [2.548, 5.112, 18.906], [3.298, 2.58, 24.128], [5.317, 9.703, 17.897], [10.262, 1.398, 20.519], [5.044, 4.989, 22.122], [5.048, 3.732, 23.703], [8.098, 1.988, 17.702], [6.799, 5.026, 24.073], [4.391, 8.557, 16.472], [8.633, 8.85, 20.347], [2.239, 3.799, 15.279], [1.225, 7.096, 14.911], [8.547, 7.516, 22.311], [10.3, 1.148, 22.595], [6.798, 2.586, 24.124], [1.549, 8.983, 23.699], [6.798, 1.15, 22.596], [3.301, 7.833, 24.131], [10.298, 10.277, 24.07], [8.55, 2.267, 22.308], [5.495, 6.973, 17.091], [5.676, 2.647, 15.987], [1.551, 3.732, 23.701], [1.549, 4.988, 22.12], [9.56, 5.595, 14.609], [9.848, 10.534, 17.057], [4.996, 10.476, 15.524], [2.462, 4.528, 17.075], [10.518, 10.213, 14.903], [9.762, 9.685, 11.808], [2.685, 1.851, 15.453], [6.752, 7.814, 12.468], [5.292, 1.733, 18.606], [3.416, 0.401, 14.84], [7.829, 10.528, 15.853], [0.256, 3.775, 15.67], [5.016, 2.913, 12.499], [5.136, 7.224, 19.376], [10.563, 8.581, 20.436], [2.994, 6.871, 13.372], [8.15, 10.037, 13.399], [5.966, 4.818, 16.204], [0.962, 6.534, 18.896], [1.384, 4.92, 13.457], [2.592, 3.327, 19.724], [0.492, 8.613, 14.412], [9.361, 7.968, 14.056], [6.838, 3.402, 20.222]]}, "run_times": ["melt and quench of 2 cells with the learned potential PET-MAD, 64 runs (168 atoms): 3,576 to 6,918 s each on 4 vCPUs (AMD EPYC, Intel Xeon).", "r²SCAN relaxation, 127 runs (168 atoms): 183 to 1,219 s each on 16 vCPUs (AMD EPYC, Intel Xeon).", "HSE06 single point, 4 runs (168 atoms): 518 to 1,259 s each on 16 vCPUs (AMD EPYC, Intel Xeon)."]}